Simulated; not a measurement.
{"formula": "GdNi2P2", "space_group": "I4/mmm", "property": "Bader charges", "method": {"name": "r²SCAN, with Bader's analysis of the density", "program": "our DFT code", "known_error": "In our tests on over 100 crystals, our DFT code's and VASP's mean charges of an element differed by 0.01 e in the median, and by about 0.3 e at most, in perchlorates, where our DFT code's match a calculation with all the electrons."}, "notes": ["A Bader charge is not an oxidation state: in a salt it's usually smaller, and in an alloy it also counts how the atoms share the space.", "Our own script averages the atoms' charges, and gives any maximum of the density on a bond between two like atoms of a non-metal or metalloid to those atoms.", "Electrons between the atoms, as in an electride, count as an atom's unless the density has a maximum there.", "The remaining notes are on the crystal's structure and ground state.", "r²SCAN can choose the wrong magnetic order in a metal."], "structure": {"cell": {"a": 3.885, "c": 9.359}, "sites": [["Gd", "2a", 0, 0, 0], ["Ni", "4d", 0, 0.5, 0.25], ["P", "4e", 0, 0, 0.3748]], "relaxed_in": "r²SCAN", "starting_structure": "a calculated one from the Materials Project"}, "values": {"mean_charges_e": {"Gd": 1.6, "Ni": -0.03, "P": -0.77}, "mean_basin_volumes_Å3": {"Gd": 15.6, "Ni": 11.4, "P": 16.1}}, "ground_state": {"method": "r²SCAN", "program": "our DFT code", "energy_above_hull_meV_per_atom": 0, "magnetic_order": "antiferromagnetic"}, "run_times": {"this_property": ["Our DFT code, r²SCAN single point with Bader charges (10 atoms, 800 k-points, spin-polarised): 34 s on 16 vCPUs (AMD EPYC)."]}}